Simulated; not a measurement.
{"formula": "CrRh", "space_group": "Cmmm", "property": "optical response and colour of a metal", "method": {"name": "r²SCAN", "program": "dft", "known_error": "In our tests on 21 metals, its reflectance near 633 nm missed the measured one by 4 percentage points in the median, but by 19 to 28 in copper, TiN and AuAl₂, and in an earlier test by 38 in VN."}, "notes": ["The spectrum is that of independent particles, without local fields or spin–orbit coupling. The free electrons' damping isn't calculated, but taken as 0.1 eV. The transitions between bands are smeared by 0.1 eV, and their lifetimes, which would smooth peaks and dips, are left out.", "A reflectance is a flat surface's at normal incidence, and the colour is that of its mirror reflection in daylight. They and ε are means over polarisations. The film is free-standing and has that mean ε, and the sunlight is AM1.5G. The sphere is far smaller than the wavelength, and a value for a range is a mean over photon energy. The dip is the lowest clear local minimum from 390 to 750 nm, and its place is only rough.", "These are the figures of the magnetic order that is given, and can change much with that order. The plasma energy and colour can be far off if the moments are false.", "The lowest plasmon is taken as the first energy at which ε₁ rises through zero with an ε₂ under 2, or under 5 if that zero is sharp. The strongest peak of energy loss can lie far higher. Over 8 eV ε₁ often grazes zero, so the plasmon can be many eV wide, and another zero could have counted. Its energy hasn't been tested against measurement.", "The remaining notes are on the crystal's structure and ground state.", "r²SCAN can give a metal moments that are too large, or that the real one lacks, and can choose the wrong order.", "r²SCAN's large moments on Cr made several metals' volumes over 5% too large in our tests."], "values": {"unscreened_plasma_energy_of_free_electrons_eV": 4.27, "least_unscreened_plasma_energy_over_polarisations_eV": 3.09, "polarisation_of_plasmon_and_onset": "along b", "lowest_plasmon_eV": 10.77, "interband_onset_eV": null, "reflectance_percent": {"450 nm": 58, "550 nm": 60, "633 nm": 59, "650 nm": 59}, "permittivity_at_633_nm": {"ε1": 0.39, "ε2": 28}, "dip_in_reflectance": {"wavelength_nm": 450, "reflectance_percent": 58}, "interband_ε2": {"0.5 eV": 88, "0.75 eV": 58, "1 eV": 54, "1.25 eV": 47, "1.5 eV": 38, "2 eV": 28, "3 eV": 25, "5 eV": 8.9}, "colour_CIELAB": {"L*": 82, "a*": -1, "b*": 1, "C*": 1}, "sunlight_absorbed_by_an_opaque_piece_percent": 36, "daylight_through_a_10_nm_film_percent": 15, "width_of_hyperbolic_range_eV": 0.0, "absorption_of_a_small_sphere_in_water_um2_per_um3": {"400 to 700 nm": 9.9, "700 to 1350 nm": 3.4}, "mean_interband_ε2_from_800_to_2500_nm": 55}, "structure": {"cell": {"a": 5.892, "b": 6.646, "c": 2.758}, "sites": [["Cr", "4g", 0.2082, 0, 0], ["Rh", "4j", 0, 0.289, 0.5]], "relaxed_in": "r²SCAN", "starting_structure": "a calculated one from the Alexandria database"}, "ground_state": {"method": "r²SCAN", "program": "dft", "energy_above_hull_meV_per_atom": 0, "magnetic_order": "antiferromagnetic"}, "notes_on_the_results": {"notes": ["The free electrons' plasma energy is 4.27 eV (3.1 along a, 4.8 along b and 4.7 along c). The plasmon is given for light polarised along b, where the crystal conducts best. That polarisation's ε₁ first rises through zero at 1.94 eV, but with an ε₂ of 22 that is too damped to count as a plasmon. The lowest zero that is sharp, or has little loss, is the plasmon at 10.77 eV.", "For light polarised along b, the ε₂ of the transitions between bands is already over 1 at 0.3 eV, the lowest energy that is looked at, so no onset is given. A clear window, in which it stays under 1 just above the plasmon, is looked for only where the plasmon lies under 5 eV.", "At 633 nm, by axis, ε is 5.4 + 33i along a, 0.41 + 22i along b and −4.6 + 30i along c. Depending on the polarisation, it reflects 59% along a, 55% along b and 63% along c, a contrast of 8 points.", "The absorption of a small sphere of it in water has no strong, clear peak between 0.5 and 5 eV, but rises to 54 μm² per μm³ by 5 eV. The sphere's plasmon needs ε₁ near −3.5 and a small ε₂.", "From 0.37 eV to 2.60 eV, ε₁ is negative for one polarisation and positive for another, and that is the widest of several such stretches. But to count as hyperbolic it has to be larger in size than ε₂ in both, and no such range is 0.05 eV wide. Within that stretch it comes nearest at 0.84 eV, where ε is 27 + 64i along a, −39 + 63i along b and −2.6 + 44i along c."]}, "run_times": {"this_property": ["r²SCAN single point with independent-particle optics (8 atoms, 864 k-points, 139 bands, k·p interpolation between the k-points, spin-polarised): 97 s on 16 vCPUs (Intel Xeon)."]}}